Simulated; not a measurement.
{"material": "amorphous SiO₂/largely crystalline HfO₂ with an oxide layer of 50% Gd and 50% Yb", "family": "dipole layers between amorphous silica and largely crystalline hafnia", "design": {"dopant": "Gd", "codopant": "Yb", "share": 50}, "added_cations_1e14_per_cm2": {"Gd": 3.63, "Yb": 3.63}, "method": "Learned potentials made this structure. NEP89 quenched the two films, and PET-MAD relaxed them, and then, with every mass set to 25 u, melted the middle of the stack at 5000 K, held it at 3200 K for 4.5 ps, cooled it to 1400 K in 9 ps and then to 100 K, and relaxed it. r²SCAN in VASP at 420 eV (PAW, Γ point, dipole correction) then relaxed it for up to 12 steps, towards 0.12 eV/Å. Atoms tagged 0 stayed where the potentials put them, and those tagged 2 moved as one body. A threshold shift is the vacuum step of a blank, which is the same stack with a layer of HfO₂, less this stack's. The learned potential is poor for open 4f shells, so it melted Y in place of Gd, and only the DFT relaxation tells the two apart. There Gd is trivalent, with its 4f electrons held in the core, so their levels are left out of the gap. The learned potential is poor for open 4f shells, so it melted Lu in place of Yb, and only the DFT relaxation tells the two apart. There Yb is trivalent, with its 4f electrons held in the core, so their levels are left out of the gap. Our DFT code has no PAW file of Eu, Gd or Yb with 4f in the core, so VASP calculated these cells. The undoped ones are our DFT code's.", "check_against_measurements": "This method missed its check: for six elements, differences between mean shifts were 0.32 V off, where 0.25 was allowed and predicting no change gives 0.44. That supports a large change's direction, and not its size. The other quantities are unchecked. Measured with Gd alone, in other stacks: about −0.35 V from a cap of unknown dose, though +0.11 V without the gate's silicon overlayer (Caraveo-Frescas et al., Applied Physics Letters, 2012). No measured shift was compared for Yb.", "limits": "There is no silicon channel, gate metal or fixed charge, and the layer was put at the interface by hand. The potentials have no explicit long-range electrostatics. PET-MAD's energies favour large dipoles more than r²SCAN's do, so it probably exaggerates differences between layers. The slab's free faces can set its gap. The melt's height is fixed by an assumed volume for each oxide, which the added thickness mostly repeats.", "note": "This is one small glass. Its step scatters from glass to glass by 0.6 to 1.2 V, depending on the layer, so only the mean of many is a prediction. A state's shares are of its weight inside VASP's PAW spheres, and another division would give other shares.", "zero_of_the_shifts": "The blank only adds HfO₂ to HfO₂, which should shift nothing, yet its vacuum step lies 0.26 ± 0.05 V from that of the stack with no layer, for an unknown cause. So the zero of these shifts is unsure by about that much, and those from the blank were mostly more negative than the measured ones.", "threshold_shift_of_all_cells_V": {"mean": -0.424, "standard_error": 0.083, "cells": 128, "mean_from_the_stack_with_no_layer": -0.159}, "r2SCAN": {"vacuum_step_hafnia_less_silica_eV": -0.094, "slab_gap_eV": 3.532, "highest_filled_state_shares": {"Si": 0.0, "O": 0.87, "Hf": 0.05, "Gd": 0.05, "Yb": 0.03}, "lowest_empty_state_shares": {"Si": 0.31, "O": 0.61, "Hf": 0.0, "Gd": 0.01, "Yb": 0.06}, "threshold_shift_V": -1.299, "largest_force_left_eV_per_angstrom": 0.37, "dopants": {"Gd": {"effective_coordination_number": 5.38, "oxygen_bond_angstrom": 2.284, "share_of_its_oxygens_on_Si": 0.52, "share_of_its_oxygens_on_Hf": 0.57}, "Yb": {"effective_coordination_number": 4.99, "oxygen_bond_angstrom": 2.162, "share_of_its_oxygens_on_Si": 0.45, "share_of_its_oxygens_on_Hf": 0.55}}, "Si_O_Si_bridges": 38, "oxygens_on_one_Si": 19, "O_O_bonds": 0}, "structure_from_the_learned_potentials": {"cell_angstrom": [10.5, 10.5, 29.0], "elements": "Si O O O O O O O O O Si Si O Si O O O O O Si O O Si Si Si O O Si O O O O O Si Si Si Si O O O Si O Si O O Si O Si O O O O O O O Si Si O O Si O Si Si O O Si O O O O O Si Hf Hf O Hf Hf O O O Hf O Hf O O O O O O O O O O O Hf Hf O O O O O O O O O O O Hf O O O Hf O Hf Hf O Hf O O Hf O Hf Hf O O Hf O O Hf O O Hf Hf O Hf O O O Hf O Hf O O Hf O O O O Gd O Yb O O O O Gd O Gd Yb O Yb Yb Gd O", "tags": "01001000000011111010000110011010001111010101011010101011001001100001111011121212221222222221112211222112122112121211121212221112211121211112122111111111111111111111", "positions_angstrom": [[1.001, 0.464, 6.129], [5.009, 3.316, 13.845], [0.733, 9.462, 5.502], [10.414, 1.648, 5.787], [1.483, 1.328, 13.955], [9.079, 9.995, 8.466], [3.467, 5.588, 7.341], [7.79, 6.24, 5.141], [2.524, 7.428, 5.516], [0.857, 7.606, 7.453], [3.625, 1.691, 6.592], [9.263, 5.832, 5.723], [6.514, 0.729, 11.747], [5.418, 10.043, 11.726], [4.781, 2.154, 9.762], [6.891, 3.343, 12.032], [8.054, 6.685, 11.204], [1.061, 4.887, 7.69], [0.014, 6.982, 13.825], [0.24, 6.236, 8.083], [2.949, 3.075, 7.079], [9.174, 3.035, 7.82], [0.988, 7.881, 5.851], [9.159, 5.584, 10.629], [3.675, 3.071, 10.571], [4.939, 6.402, 5.192], [7.831, 2.153, 5.762], [1.196, 1.843, 15.484], [10.334, 6.299, 9.66], [4.55, 7.909, 7.273], [0.093, 1.016, 16.353], [6.599, 3.22, 7.82], [0.977, 0.293, 7.734], [2.572, 4.368, 7.953], [7.609, 1.969, 11.564], [10.382, 0.286, 8.865], [1.228, 8.101, 13.523], [7.665, 9.047, 10.284], [10.41, 6.859, 5.131], [5.976, 8.442, 11.939], [3.802, 6.824, 6.308], [7.912, 2.204, 9.952], [9.294, 2.764, 6.197], [8.194, 4.75, 9.574], [5.089, 1.95, 5.925], [6.902, 7.696, 10.783], [2.77, 3.916, 9.49], [7.906, 3.385, 8.797], [0.431, 3.27, 15.267], [3.947, 0.714, 7.826], [4.43, 10.161, 12.982], [9.305, 6.053, 7.347], [0.298, 0.861, 10.209], [6.349, 5.993, 7.302], [2.916, 2.175, 11.677], [5.58, 4.157, 12.534], [7.565, 9.588, 8.796], [6.233, 4.165, 5.366], [0.702, 9.236, 12.515], [6.339, 5.727, 5.696], [6.504, 0.295, 8.571], [4.982, 0.694, 9.087], [7.382, 9.629, 15.732], [2.498, 0.951, 5.681], [7.126, 8.416, 7.777], [6.422, 2.822, 6.233], [9.533, 4.225, 5.471], [9.796, 4.817, 11.861], [5.866, 7.172, 9.63], [4.506, 4.235, 11.331], [4.688, 10.078, 10.25], [5.906, 7.376, 8.008], [0.008, 0.062, 18.18], [5.003, 8.286, 19.761], [1.917, 9.952, 18.095], [8.742, 7.084, 23.441], [0.087, 5.293, 18.148], [1.739, 8.338, 21.856], [1.87, 4.181, 18.145], [1.742, 0.364, 22.051], [3.491, 9.75, 22.34], [5.241, 8.338, 21.858], [6.676, 0.435, 18.292], [10.494, 5.934, 23.864], [3.491, 3.127, 23.811], [8.742, 5.612, 22.054], [10.492, 8.374, 23.813], [5.24, 3.088, 21.855], [6.987, 3.126, 23.81], [6.991, 8.376, 23.816], [3.493, 0.687, 23.865], [10.258, 5.949, 16.278], [3.56, 9.62, 20.235], [7.204, 6.276, 16.541], [3.492, 4.499, 22.34], [10.492, 9.749, 22.342], [0.082, 4.248, 20.182], [4.812, 6.447, 15.509], [10.492, 3.126, 23.809], [6.99, 0.687, 23.869], [1.742, 3.089, 21.855], [8.648, 0.92, 18.242], [8.24, 4.137, 14.626], [3.492, 5.936, 23.867], [3.474, 4.212, 20.262], [8.741, 8.338, 21.858], [5.243, 0.363, 22.05], [8.509, 8.25, 19.237], [9.091, 3.862, 17.979], [5.24, 5.613, 22.051], [6.886, 3.634, 16.907], [6.991, 9.749, 22.344], [9.849, 8.661, 17.646], [1.743, 7.084, 23.438], [5.221, 3.038, 19.603], [6.576, 7.13, 18.935], [3.525, 0.646, 17.853], [8.74, 0.362, 22.055], [4.106, 7.39, 17.977], [5.242, 1.834, 23.438], [7.391, 9.042, 17.332], [8.741, 1.834, 23.44], [5.241, 7.084, 23.44], [6.99, 5.937, 23.864], [7.2, 0.71, 16.002], [10.119, 7.888, 15.742], [8.675, 9.072, 14.983], [10.492, 0.687, 23.865], [1.743, 1.836, 23.438], [6.011, 8.874, 15.201], [10.275, 9.352, 20.02], [1.726, 3.018, 19.805], [6.99, 4.5, 22.34], [9.003, 6.344, 18.989], [10.492, 4.5, 22.339], [6.726, 1.672, 19.88], [7.018, 4.22, 20.104], [6.94, 9.474, 19.999], [5.742, 7.611, 16.848], [1.744, 5.614, 22.048], [7.28, 5.135, 18.26], [3.488, 8.377, 23.81], [8.741, 3.088, 21.856], [3.326, 5.686, 18.769], [0.391, 1.595, 19.446], [8.904, 1.555, 12.404], [5.23, 1.795, 17.851], [5.123, 4.735, 18.381], [3.657, 1.581, 13.659], [1.253, 8.72, 15.086], [1.836, 8.415, 19.715], [3.575, 6.921, 20.311], [2.644, 7.442, 13.177], [4.993, 9.699, 17.988], [5.861, 5.649, 13.087], [4.679, 7.534, 13.668], [1.468, 6.675, 18.618], [8.635, 2.579, 16.124], [10.049, 4.871, 13.984], [3.334, 1.8, 19.442], [6.269, 4.774, 15.233], [0.293, 0.702, 12.308], [8.807, 2.576, 19.778], [2.724, 1.6, 16.126]]}, "structure_after_r2SCAN": {"cell_angstrom": [10.5, 10.5, 29.0], "elements": "Si O O O O O O O O O Si Si O Si O O O O O Si O O Si Si Si O O Si O O O O O Si Si Si Si O O O Si O Si O O Si O Si O O O O O O O Si Si O O Si O Si Si O O Si O O O O O Si Hf Hf O Hf Hf O O O Hf O Hf O O O O O O O O O O O Hf Hf O O O O O O O O O O O Hf O O O Hf O Hf Hf O Hf O O Hf O Hf Hf O O Hf O O Hf O O Hf Hf O Hf O O O Hf O Hf O O Hf O O O O Gd O Yb O O O O Gd O Gd Yb O Yb Yb Gd O", "tags": "01001000000011111010000110011010001111010101011010101011001001100001111011121212221222222221112211222112122112121211121212221112211121211112122111111111111111111111", "positions_angstrom": [[1.001, 0.464, 6.129], [4.833, 3.491, 13.78], [0.733, 9.462, 5.502], [10.414, 1.648, 5.787], [1.349, 1.69, 13.98], [9.079, 9.995, 8.466], [3.467, 5.588, 7.341], [7.79, 6.24, 5.141], [2.524, 7.428, 5.516], [0.857, 7.606, 7.453], [3.625, 1.691, 6.592], [9.263, 5.832, 5.723], [6.488, 0.818, 11.781], [5.382, 10.145, 11.727], [4.741, 2.18, 9.755], [6.758, 3.468, 11.992], [7.991, 6.703, 11.187], [1.061, 4.887, 7.69], [-0.389, 7.39, 13.651], [0.24, 6.236, 8.083], [2.949, 3.075, 7.079], [9.174, 3.035, 7.82], [0.988, 7.881, 5.851], [9.122, 5.628, 10.615], [3.618, 3.082, 10.56], [4.939, 6.402, 5.192], [7.831, 2.153, 5.762], [0.886, 2.188, 15.477], [10.307, 6.335, 9.652], [4.55, 7.909, 7.273], [-0.335, 1.33, 16.167], [6.599, 3.22, 7.82], [0.977, 0.293, 7.734], [2.572, 4.368, 7.953], [7.534, 2.101, 11.587], [10.351, 0.354, 8.839], [0.892, 8.432, 13.371], [7.654, 9.061, 10.285], [10.41, 6.859, 5.131], [5.932, 8.546, 11.934], [3.802, 6.824, 6.308], [7.845, 2.244, 9.97], [9.294, 2.764, 6.197], [8.198, 4.769, 9.545], [5.089, 1.95, 5.925], [6.85, 7.745, 10.811], [2.695, 3.892, 9.477], [7.906, 3.385, 8.797], [0.125, 3.616, 15.216], [3.947, 0.714, 7.826], [4.308, 10.26, 12.912], [9.305, 6.053, 7.347], [0.174, 1.128, 10.099], [6.349, 5.993, 7.302], [2.846, 2.218, 11.689], [5.45, 4.299, 12.472], [7.565, 9.588, 8.796], [6.233, 4.165, 5.366], [0.524, 9.624, 12.349], [6.339, 5.727, 5.696], [6.504, 0.295, 8.571], [4.984, 0.723, 9.082], [6.945, 9.963, 15.6], [2.498, 0.951, 5.681], [7.126, 8.416, 7.777], [6.422, 2.822, 6.233], [9.533, 4.225, 5.471], [9.75, 4.892, 11.87], [5.83, 7.216, 9.634], [4.418, 4.314, 11.233], [4.683, 10.124, 10.245], [5.906, 7.376, 8.008], [-0.477, 0.454, 18.006], [4.53, 8.686, 19.586], [1.386, 10.28, 17.937], [8.231, 7.552, 23.249], [-0.383, 5.712, 17.995], [1.227, 8.807, 21.665], [1.395, 4.61, 17.971], [1.23, 0.832, 21.86], [2.98, 10.219, 22.149], [4.729, 8.807, 21.667], [6.2, 0.844, 18.137], [9.983, 6.403, 23.673], [2.979, 3.596, 23.62], [8.23, 6.08, 21.863], [9.98, 8.842, 23.622], [4.728, 3.556, 21.664], [6.476, 3.595, 23.619], [6.479, 8.845, 23.624], [2.981, 1.156, 23.673], [9.865, 6.364, 16.102], [3.076, 10.1, 19.961], [6.767, 6.629, 16.438], [2.98, 4.968, 22.148], [9.98, 10.217, 22.151], [-0.387, 4.701, 20.0], [4.414, 6.744, 15.378], [9.98, 3.594, 23.618], [6.479, 1.155, 23.678], [1.23, 3.557, 21.664], [8.169, 1.322, 18.027], [7.893, 4.514, 14.564], [2.98, 6.405, 23.676], [2.969, 4.694, 20.084], [8.229, 8.807, 21.667], [4.732, 0.831, 21.859], [8.023, 8.668, 19.056], [8.648, 4.298, 17.803], [4.729, 6.082, 21.86], [6.444, 3.946, 16.847], [6.479, 10.218, 22.153], [9.394, 9.051, 17.469], [1.231, 7.552, 23.247], [4.728, 3.452, 19.431], [6.091, 7.547, 18.79], [3.041, 0.901, 18.039], [8.229, 0.831, 21.864], [3.628, 7.782, 17.789], [4.73, 2.302, 23.247], [6.948, 9.42, 17.207], [8.23, 2.303, 23.248], [4.729, 7.552, 23.249], [6.478, 6.406, 23.673], [6.701, 1.048, 15.82], [9.764, 8.294, 15.586], [8.245, 9.407, 14.858], [9.98, 1.155, 23.674], [1.231, 2.304, 23.247], [5.586, 9.177, 15.087], [9.763, 9.792, 19.839], [1.259, 3.47, 19.629], [6.478, 4.968, 22.148], [8.526, 6.77, 18.814], [9.981, 4.968, 22.148], [6.255, 2.112, 19.695], [6.52, 4.66, 19.96], [6.46, 9.915, 19.825], [5.289, 7.96, 16.717], [1.232, 6.082, 21.857], [6.832, 5.527, 18.142], [2.976, 8.846, 23.619], [8.229, 3.557, 21.665], [2.847, 6.108, 18.583], [-0.037, 2.032, 19.203], [8.845, 1.817, 12.455], [4.684, 2.125, 17.773], [4.647, 5.144, 18.211], [3.556, 1.674, 13.759], [0.926, 9.066, 14.927], [1.325, 8.805, 19.536], [3.074, 7.381, 20.115], [2.261, 7.666, 13.028], [4.574, 10.039, 17.849], [5.621, 5.826, 12.982], [4.326, 7.754, 13.495], [0.993, 7.084, 18.441], [8.236, 2.882, 15.991], [9.749, 5.235, 14.007], [2.892, 2.255, 19.48], [5.899, 5.108, 15.165], [0.301, 1.136, 12.207], [8.352, 2.982, 19.601], [2.29, 1.918, 16.308]]}, "run_times": ["melt and quench of 2 cells with the learned potential PET-MAD, 64 runs (164 atoms): 2,868 to 4,470 s each on 4 vCPUs (AMD EPYC, Intel Xeon).", "r²SCAN relaxation in VASP, 128 runs (164 atoms): 917 to 5,126 s each on 16 vCPUs (AMD EPYC, Intel Xeon).", "HSE06 single point in VASP, 4 runs (164 atoms): 1,371 to 2,022 s each on 16 vCPUs (AMD EPYC, Intel Xeon)."]}